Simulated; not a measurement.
{"formula": "Ca3Pb", "space_group": "Pm-3m", "property": "Seebeck coefficient against doping and temperature", "of": {"carriers": "holes"}, "method": {"name": "Boltzmann equation at a constant relaxation time, on HSE06's bands with spin–orbit coupling", "program": "The DFT code and BoltzTraP2 26.3.1", "known_error": "In our tests on five undoped semimetals at 300 K, it had the wrong sign in two, and missed the measured coefficients by 8 to 79 μV/K, while it gave another, Fe₂VAl, a false gap of about 1 eV. In later tests with the DFT code on ScAs and WSi₂, whose bands overlap by over 1 eV, it had the right signs, and missed their small coefficients by up to 7 μV/K. Our only test on a doped crystal whose bands overlap by over 0.1 eV in r²SCAN was Cu₃SbSe₄, which is really a semiconductor, and there it missed measured coefficients by up to 370 μV/K. Our tests had bands that were fitted to HSE06's levels at fewer k-points."}, "notes": ["Each mass is that of one parabolic band with as many holes and the same conductivity or Seebeck coefficient. Those are of the holes alone, and count the undoped crystal's own among them.", "While one sign of carrier conducts, the coefficient depends on how the relaxation time changes with energy, and not on its length. The second set of values has scattering in proportion to the density of states, which in doped crystals missed measurements by more, nearly always falling short, and sometimes had the wrong sign. Among undoped semimetals it had the measured sign in CoSi, NbP, NbAs, TaAs and ScAs, but on r²SCAN's bands not in Fe₂VAl.", "Doping only moves the Fermi level in the static crystal's bands, which is crude at 10²¹ per cm³. Phonon drag and polarons are left out, and whether the crystal can be so doped or so heated isn't calculated."], "caution": "Some of these results are doubtful; see the notes after them.", "structure": {"cell": {"a": 5.04}, "sites": [["Ca", "3c", 0, 0.5, 0.5], ["Pb", "1a", 0, 0, 0]], "relaxed_in": "r²SCAN", "starting_structure": "a calculated one from the Materials Project"}, "values": {"net_doping_per_cm3": [1e+18, 1e+19, 1e+20, 1e+21], "seebeck_coefficient_microvolt_per_K": {"300 K": [-19, -18, -7, 34], "600 K": [-40, -39, -23, 70], "900 K": [-58, -57, -44, 66]}, "seebeck_coefficient_with_scattering_by_density_of_states_microvolt_per_K": {"300 K": [-50, -50, -46, -57], "600 K": [-81, -81, -85, -86], "900 K": [-86, -87, -93, -112]}, "conductivity_over_relaxation_time_1e18_per_ohm_m_s": {"300 K": [13, 13, 12, 18], "600 K": [16, 16, 15, 18], "900 K": [22, 22, 20, 20]}, "undoped_seebeck_coefficient_microvolt_per_K": {"300 K": -19, "600 K": -40, "900 K": -58}, "undoped_seebeck_coefficient_with_scattering_by_density_of_states_microvolt_per_K": {"300 K": -50, "600 K": -81, "900 K": -86}, "undoped_conductivity_over_relaxation_time_1e18_per_ohm_m_s": {"300 K": 13, "600 K": 16, "900 K": 22}, "undoped_carriers_of_each_sign_per_cm3": {"300 K": 8.4e+19, "600 K": 1.2e+20, "900 K": 2e+20}, "fermi_level_below_the_valence_band_top_eV": {"300 K": [0.09, 0.1, 0.13, 0.28], "600 K": [0.07, 0.08, 0.11, 0.25], "900 K": [0.04, 0.04, 0.06, 0.2]}, "conductivity_mass_in_electron_masses": {"300 K": [0.49, 0.5, 0.59, 1.6], "600 K": [0.75, 0.76, 0.84, 1.7], "900 K": [1.2, 1.2, 1.3, 1.9]}, "seebeck_mass_in_electron_masses": {"300 K": [0.62, 0.62, 0.65, 1.2], "600 K": [0.81, 0.82, 0.87, 1.8], "900 K": [1.3, 1.3, 1.4, 2.2]}, "highest_power_factor_over_relaxation_time_1e10_W_per_m_K2_s": {"300 K": 2.1, "600 K": 8.9, "900 K": 8.8}, "doping_at_that_power_factor_per_cm3": {"300 K": 1e+21, "600 K": 1e+21, "900 K": 1e+21}, "seebeck_coefficient_at_that_power_factor_microvolt_per_K": {"300 K": 34, "600 K": 70, "900 K": 66}, "overlap_of_these_bands_eV": 0.22}, "ground_state": {"method": "r²SCAN", "program": "dft", "energy_above_hull_meV_per_atom": 53, "magnetic_order": null}, "notes_on_the_results": {"notes": ["Those differ slightly, which adds to the error of any difference between the runs, and can by itself fail a check.", "HSE06's levels were calculated at every k-point. A rough fit to them, from r²SCAN's bands, served only to choose the first of those k-points.", "The bands have an overlap of 0.22 eV, against an overlap of 0.31 eV in r²SCAN with spin–orbit coupling. A narrow gap or an overlap can change much with the method, and these results with it.", "Within 0.3 eV of their top, the valence bands have maxima at Γ (one valley, shared by 2 bands) and at R (one valley, 0.22 eV lower). Valleys with a barrier of under 15 meV between them count as one. Where two bands cross, the interpolation can make the crossing look like a valley.", "The sums count the calculated bands' states within 1.2 eV of the band edges, with BoltzTraP2's limit on the Fermi function's argument (fd._FD_XMAX) set to 60. For the second set, our script finds the mean squared velocity at each energy in bins of 0.005 meV, on up to eight randomly shifted k-meshes.", "BoltzTraP2 interpolated the bands from 228 k-points that symmetry leaves distinct, and misses further points near the edges by about 1 meV. As a check, the sums were repeated with those further points in the interpolation, and on a coarser mesh of the interpolated bands, each time with other random shifts. That changes the given tables of Seebeck coefficients and conductivities by 4% or less, with a coefficient's size taken as at least 86 μV/K and at most 500.", "If the real crystal has a gap, even HSE06 may leave it too narrow or closed, since the structure was relaxed without one, which can move the bonds that set it.", "The undoped crystal's own electrons and holes change the coefficient by 10 μV/K or more up to 10²⁰ per cm³ at 300 K, up to 10²¹ at 600 K and up to 10²¹ at 900 K, and the second set's often at heavier doping and lower temperature too. Those values, of which some even have their sign reversed, hang on the overlap, and on giving electrons and holes the same relaxation time.", "The undoped values hang on the overlap, and the coefficient above all on the assumption that electrons and holes have the same relaxation time.", "The highest power factor is sought among the dopings of 10¹⁷ to 10²¹ per cm³ that give the coefficient the carriers' own sign, and leave the Fermi level within 0.5 eV of the overlap. At 300, 600 and 900 K it is still rising at one of those limits. At 300, 600 and 900 K its coefficient is under 100 μV/K in size, so the carriers' own conduction of heat would leave a poor thermoelectric.", "The remaining notes are on the crystal's structure and ground state.", "Only estimates put some other structures of this formula higher, so one may still be lower. They rest partly on a stored DFT result in the DFT code's r²SCAN+rVV10, shifted by a fit to the scale of the DFT code's r²SCAN, and partly on a structure that a learned potential relaxed, and DFT didn't.", "The ground state's bands, in r²SCAN, touch or overlap only slightly, and that functional can close a real gap."]}, "run_times": {"this_property": ["r²SCAN+SOC single point with band energies, 5 runs (4 atoms, 128 k-points): from 4 s (bands at 4 k-points) to 18 s (bands at 67 k-points) on 4 vCPUs (AMD EPYC), summing to 42 s.", "r²SCAN+SOC single point with band energies, 2 runs (4 atoms, 128 k-points): 12 s (bands at 93 k-points) and 12 s (bands at 109 k-points) on 16 vCPUs (AMD EPYC).", "Gaussian-process model of a hybrid's correction to the bands, 4 runs: 1 to 2 s each on 4 vCPUs (Intel Xeon), summing to 6 s.", "HSE06+SOC single point with band energies, 3 runs (4 atoms, 54 k-points, light settings): from 24 s to 32 s (both of those: bands at 20 k-points) on 16 vCPUs (AMD EPYC), summing to 88 s.", "HSE06+SOC single point with band energies, 4 runs (4 atoms, 54 k-points, light settings): from 82 s (bands at 6 k-points) to 65 min (bands at 254 k-points) on 16 vCPUs (Intel Xeon), summing to 71 min.", "BoltzTraP2, band interpolation and Boltzmann transport, 3 runs (4 atoms, 6 bands): from 26 s to 60 s (both of those: 228 irreducible k-points) on 4 vCPUs (AMD EPYC), summing to 2.0 min.", "BoltzTraP2, band interpolation and search for valleys (4 atoms, 6 bands, 228 irreducible k-points): 15 s on 4 vCPUs (AMD EPYC).", "Together these used 20 vCPU-hours."]}}